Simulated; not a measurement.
{"formula": "Ca2PbFeCl8", "space_group": "P2/m", "property": "orbital make-up of the electronic states", "method": {"name": "r²SCAN+U+rVV10 (U = 2.5 eV on Fe), with Löwdin's projections of the states", "program": "our DFT code", "known_error": "In our tests on eleven compounds of Cr to Ni, VASP's U, which acts on other orbitals than our DFT code's, gave the d states 1 to 9 points more of the valence edge, in one made the lowest empty state another band's, and moved the d states' centre up by up to 0.4 eV and the anion's p down by up to 0.6 in the five where those were compared, while another choice of orbitals often changes a share by 10 to 60% of itself."}, "notes": ["Our DFT code projects the states on free atoms' orbitals, made orthogonal by Löwdin's method, and our own script averages over energy, so counts and shares are approximate.", "A shell's centre is the mean energy of the middle 80% of its filled states, over all its element's atoms, and its marks are the means around their 10% and 90% points. Its count includes its share of the bonds, so a formally empty shell has one too.", "Energies are from the valence-band top, and states are counted down to −12 eV, or −17 for Pb 6s, Pb 6p and Cl 3p. A shell may have gaps between its marks, so its centre is a mean and needn't be a level. Weight in a distant band can pull a mark far out, and the centre too.", "The U lowers the filled states of the shell that it acts on and raises the empty ones, so these figures depend on its size.", "The shares of the highest filled and the lowest empty state are means over any states that are degenerate with them. Those within 0.3 eV can differ, since a flatter band nearby can outweigh that state.", "The rest of the states lies in shells that aren't named, such as most elements' outer s, or in no orbital, as between the atoms. Most metals' empty p shells aren't projected on, so their neighbours' counts and shares take in part of that weight.", "The empty d shell of Ca is projected on for the shares, and not for the counts.", "The d shell of Ca is wide enough to take in part of the neighbours' states, so its weight in the filled states can be too high.", "These states are calculated without spin–orbit coupling, which would split Pb 6p.", "The remaining notes are on the crystal's structure and ground state.", "In our tests on five chlorides and bromides, the gap in r²SCAN with a U was up to 1.5 eV too narrow.", "r²SCAN+U+rVV10 can choose the wrong magnetic order, or give one to a crystal that really has none."], "caution": "The crystal's structure or ground state is in some doubt; see the notes after the results.", "structure": {"cell": {"a": 6.097, "b": 8.173, "c": 6.395, "beta": 90.31}, "sites": [["Ca", "2i", 0, 0.2625, 0], ["Pb", "1g", 0.5, 0, 0.5], ["Fe", "1h", 0.5, 0.5, 0.5], ["Cl", "2m", 0.2347, 0, 0.8631], ["Cl", "2n", 0.2534, 0.5, 0.8252], ["Cl", "4o", 0.2647, 0.2822, 0.3467]], "relaxed_in": "r²SCAN+U+rVV10 (U = 2.5 eV on Fe)", "starting_structure": "a calculated one from the Alexandria database"}, "values": {"filled_shells": {"Pb 6s": {"electrons_per_atom": 2.0, "centre_eV": -6.19, "lower_mark_eV": -8.0, "upper_mark_eV": -0.7}, "Pb 6p": {"electrons_per_atom": 1.2, "centre_eV": null, "lower_mark_eV": null, "upper_mark_eV": -2.2}, "Fe 3d": {"electrons_per_atom": 6.2, "centre_eV": -3.48, "lower_mark_eV": -5.0, "upper_mark_eV": -0.3}, "Cl 3p": {"electrons_per_atom": 5.7, "centre_eV": -2.3, "lower_mark_eV": -3.7, "upper_mark_eV": -1.2}}, "shares_within_0.3_eV_of_the_valence_band_top_percent": {"Fe 3d": 83, "Cl 3p": 15, "Ca 3d": 1, "the rest": 1}, "shares_within_0.3_eV_of_the_conduction_band_bottom_percent": {"Fe 3d": 92, "Cl 3p": 3, "Ca 3d": 1, "Pb 6p": 1, "the rest": 3}, "shares_of_the_highest_filled_state_percent": {"Fe 3d": 82, "Cl 3p": 17, "Ca 3d": 1, "the rest": 1}, "shares_of_the_lowest_empty_state_percent": {"Fe 3d": 92, "Cl 3p": 3, "Ca 3d": 1, "the rest": 3}}, "ground_state": {"method": "r²SCAN+U+rVV10", "program": "our DFT code", "energy_above_hull_meV_per_atom": 46, "magnetic_order": "antiferromagnetic"}, "notes_on_the_results": {"notes": ["Part of Pb 6p lies far down, among the s bands, which pull its lower mark down to −14.6 eV, and can pull its centre too, which comes out at −5.07 eV, so neither is given as a value.", "The remaining notes are on the crystal's structure and ground state.", "The electrons with a U may settle in several states, and this is the lowest that a search found in this cell."]}, "run_times": {"this_property": ["Our DFT code, r²SCAN+U+rVV10 single point with density of states, 2 runs (24 atoms, 36 k-points, 324-point k-mesh for the density of states, spin-polarised): 2.2 to 3.1 min each on 16 vCPUs (Intel Xeon).", "Of these, the runs added for the analysis of the shells (methods run: r²SCAN+U+rVV10) used 49 vCPU-minutes.", "Of these, the runs added for the analysis of the band edges (methods run: r²SCAN+U+rVV10) used 35 vCPU-minutes.", "A calculation may also rest on runs that weren't added for it."]}}